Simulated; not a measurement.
{"series": "Hf0.5Zr0.5O2 with 2 X on cation sites and 2 anion vacancies, in a cell of 32 formula units, as a (001) film at 0% strain", "what_changes": "the element X", "about": "These values are gathered from the members' own records, and the series may have further members that aren't given here. A pair of members is compared in the methods that have both. The methods disagree on it if two put it in opposite orders, each by more than any stated margin, and it's otherwise too close to tell if one is within that margin. Signs are counted likewise. A percentage is null where the mean size is within the margin. Agreement between methods doesn't show that they're right.", "quantities": [{"quantity": "the monoclinic (P2₁/c) phase's energy over that of the polar phase in the film's named orientation, in meV per formula unit", "methods_and_checks": ["DFT, from structures that the learned potential PET-MAD proposed. Each semilocal functional has its own relaxations, and any other method is a single point on those of r²SCAN+rVV10. A film is a bulk cell, strained from its own composition's stress-free polar phase. This phase takes its lowest orientation on that plane in r²SCAN+rVV10, while the polar one that it's set against isn't turned. The other methods mostly keep that orientation, which needn't be their lowest. The nearest checks against measurements follow, for r²SCAN+rVV10. The tetragonal phase's energy over the monoclinic's at 0 K, against the heats of that change in hot HfO2 and ZrO2: 28% too high on 2 values (mark 30%); the change is 98% off. This missed our marks. Whether the dopants with which one lab found a high remanent polarisation (Y, La, Sr, Ba, Nd, Sm and Er) favour polar over monoclinic HfO2, at 6.25%, more than those with a low one (Al, Ga, In, Mg, Co and Ni): 42 of 42 pairs go the right way. This met our marks. The order within either group wasn't tested. Which way HfO2's phases move with more Y, Sr, Ba, Mg or Ce, against experiment: 5 of 6 go the right way. This met our marks. The wrong one is Mg's."], "members": [{"member": "Sr", "r²SCAN": -23.4, "PBEsol": -25.5, "LDA": -14.3, "HSE06": -31.4}, {"member": "Mg", "r²SCAN": -46.1, "PBEsol": -47.9, "LDA": -36.7, "HSE06": -55.5}, {"member": "Ca", "r²SCAN": -33.1, "PBEsol": -35.3, "LDA": -24.0, "HSE06": -42.0}, {"member": "Ba", "r²SCAN": -21.9, "PBEsol": -24.0, "LDA": -13.7, "HSE06": -28.4}]}, {"quantity": "the tetragonal (P4₂/nmc) phase's energy over that of the polar phase in the film's named orientation, in meV per formula unit", "methods_and_checks": ["DFT, from structures that the learned potential PET-MAD proposed. Each semilocal functional has its own relaxations, and any other method is a single point on those of r²SCAN+rVV10. A film is a bulk cell, strained from its own composition's stress-free polar phase. This phase takes its lowest orientation on that plane in r²SCAN+rVV10, while the polar one that it's set against isn't turned. The other methods mostly keep that orientation, which needn't be their lowest. The nearest checks against measurements follow, for r²SCAN+rVV10. The tetragonal phase's energy over the monoclinic's at 0 K, against the heats of that change in hot HfO2 and ZrO2: 28% too high on 2 values (mark 30%); the change is 98% off. This missed our marks. Whether the dopants with which one lab found a high remanent polarisation (Y, La, Sr, Ba, Nd, Sm and Er) favour polar over monoclinic HfO2, at 6.25%, more than those with a low one (Al, Ga, In, Mg, Co and Ni): 42 of 42 pairs go the right way. This met our marks. The order within either group wasn't tested. Which way HfO2's phases move with more Y, Sr, Ba, Mg or Ce, against experiment: 5 of 6 go the right way. This met our marks. The wrong one is Mg's."], "members": [{"member": "Sr", "note": "Its own record lists a doubt. The cell that is listed as tetragonal is so only on average. It has distorted with the cell's own period, and only 36% of the Hf and Zr that could have eight bonds keep them. An undistorted tetragonal phase would lie higher.", "r²SCAN": -4.1, "PBEsol": -7.5, "LDA": -15.2, "HSE06": -7.8}, {"member": "Mg", "r²SCAN": 12.4, "PBEsol": 7.6, "LDA": -2.5, "HSE06": 10.2}, {"member": "Ca", "note": "Its own record lists a doubt. The cell that is listed as tetragonal is so only on average. It has distorted with the cell's own period, and only 44% of the Hf and Zr that could have eight bonds keep them. An undistorted tetragonal phase would lie higher.", "r²SCAN": -2.0, "PBEsol": -4.6, "LDA": -13.5, "HSE06": -4.5}, {"member": "Ba", "note": "Its own record lists a doubt. The cell that is listed as tetragonal is so only on average. It has distorted with the cell's own period, and only 36% of the Hf and Zr that could have eight bonds keep them. An undistorted tetragonal phase would lie higher.", "r²SCAN": 13.9, "PBEsol": 8.4, "LDA": 4.1, "HSE06": 8.9}]}, {"quantity": "the best-oriented polar phase's energy over that of the polar phase in the film's named orientation, in meV per formula unit", "methods_and_checks": ["DFT, from structures that the learned potential PET-MAD proposed. Each semilocal functional has its own relaxations, and any other method is a single point on those of r²SCAN+rVV10. A film is a bulk cell, strained from its own composition's stress-free polar phase. This phase takes its lowest orientation on that plane in r²SCAN+rVV10, while the polar one that it's set against isn't turned. The other methods mostly keep that orientation, which needn't be their lowest. The nearest checks against measurements follow, for r²SCAN+rVV10. The tetragonal phase's energy over the monoclinic's at 0 K, against the heats of that change in hot HfO2 and ZrO2: 28% too high on 2 values (mark 30%); the change is 98% off. This missed our marks. Whether the dopants with which one lab found a high remanent polarisation (Y, La, Sr, Ba, Nd, Sm and Er) favour polar over monoclinic HfO2, at 6.25%, more than those with a low one (Al, Ga, In, Mg, Co and Ni): 42 of 42 pairs go the right way. This met our marks. The order within either group wasn't tested. Which way HfO2's phases move with more Y, Sr, Ba, Mg or Ce, against experiment: 5 of 6 go the right way. This met our marks. The wrong one is Mg's."], "members": [{"member": "Sr", "r²SCAN+rVV10": 0.0, "r²SCAN": 0.0, "PBEsol": 0.0, "LDA": 0.0, "HSE06": 0.0}, {"member": "Mg", "r²SCAN+rVV10": 0.0, "r²SCAN": 0.0, "PBEsol": 0.0, "LDA": 0.0, "HSE06": 0.0}, {"member": "Ca", "r²SCAN+rVV10": 0.0, "r²SCAN": 0.0, "PBEsol": 0.0, "LDA": 0.0, "HSE06": 0.0}, {"member": "Ba", "r²SCAN+rVV10": 0.0, "r²SCAN": 0.0, "PBEsol": 0.0, "LDA": 0.0, "HSE06": 0.0}], "agreement": {"margin": 2.0, "all methods": {"on_each_member's_sign": {"agree": 0, "disagree": 0, "too_close_to_tell": 4}, "on_each_pair's_order": {"agree": 0, "disagree": 0, "too_close_to_tell": 6}}, "r²SCAN against r²SCAN+rVV10": {"on_each_member's_sign": {"agree": 0, "disagree": 0, "too_close_to_tell": 4}, "on_each_pair's_order": {"agree": 0, "disagree": 0, "too_close_to_tell": 6}, "mean_difference": 0.0, "mean_absolute_difference_as_percent_of_the_mean_size": null, "mean_absolute_difference_in_changes_between_members_as_percent_of_their_mean_size": null}, "PBEsol against r²SCAN+rVV10": {"on_each_member's_sign": {"agree": 0, "disagree": 0, "too_close_to_tell": 4}, "on_each_pair's_order": {"agree": 0, "disagree": 0, "too_close_to_tell": 6}, "mean_difference": 0.0, "mean_absolute_difference_as_percent_of_the_mean_size": null, "mean_absolute_difference_in_changes_between_members_as_percent_of_their_mean_size": null}, "LDA against r²SCAN+rVV10": {"on_each_member's_sign": {"agree": 0, "disagree": 0, "too_close_to_tell": 4}, "on_each_pair's_order": {"agree": 0, "disagree": 0, "too_close_to_tell": 6}, "mean_difference": 0.0, "mean_absolute_difference_as_percent_of_the_mean_size": null, "mean_absolute_difference_in_changes_between_members_as_percent_of_their_mean_size": null}, "HSE06 against r²SCAN+rVV10": {"on_each_member's_sign": {"agree": 0, "disagree": 0, "too_close_to_tell": 4}, "on_each_pair's_order": {"agree": 0, "disagree": 0, "too_close_to_tell": 6}, "mean_difference": 0.0, "mean_absolute_difference_as_percent_of_the_mean_size": null, "mean_absolute_difference_in_changes_between_members_as_percent_of_their_mean_size": null}}}, {"quantity": "the polar phase's gap, in eV", "methods_and_checks": ["DFT, from structures that the learned potential PET-MAD proposed. Each semilocal functional has its own relaxations, and any other method is a single point on those of r²SCAN+rVV10. A film is a bulk cell, strained from its own composition's stress-free polar phase. The gap counts a defect's level. The nearest checks against measurements follow. The HSE06 gap, against a film of Hf0.5Zr0.5O2: 6% too high on 1 value (mark 10%). This met our marks."], "members": [{"member": "Sr", "r²SCAN+rVV10": 4.01, "r²SCAN": 4.06, "PBEsol": 3.55, "LDA": 3.52, "HSE06": 5.11}, {"member": "Mg", "r²SCAN+rVV10": 4.26, "r²SCAN": 4.3, "PBEsol": 3.78, "LDA": 3.8, "HSE06": 5.38}, {"member": "Ca", "r²SCAN+rVV10": 3.95, "r²SCAN": 4.03, "PBEsol": 3.55, "LDA": 3.52, "HSE06": 5.09}, {"member": "Ba", "r²SCAN+rVV10": 4.25, "r²SCAN": 4.27, "PBEsol": 3.72, "LDA": 3.71, "HSE06": 5.32}], "agreement": {"margin": 0.03, "all methods": {"on_each_member's_sign": {"agree": 4, "disagree": 0}, "on_each_pair's_order": {"agree": 4, "disagree": 0, "too_close_to_tell": 2}}, "r²SCAN against r²SCAN+rVV10": {"on_each_member's_sign": {"agree": 4, "disagree": 0}, "on_each_pair's_order": {"agree": 4, "disagree": 0, "too_close_to_tell": 2}, "mean_difference": 0.0475, "mean_absolute_difference_as_percent_of_the_mean_size": 1.2, "mean_absolute_difference_in_changes_between_members_as_percent_of_their_mean_size": 16.2}, "PBEsol against r²SCAN+rVV10": {"on_each_member's_sign": {"agree": 4, "disagree": 0}, "on_each_pair's_order": {"agree": 4, "disagree": 0, "too_close_to_tell": 2}, "mean_difference": -0.468, "mean_absolute_difference_as_percent_of_the_mean_size": 11.4, "mean_absolute_difference_in_changes_between_members_as_percent_of_their_mean_size": 35.0}, "LDA against r²SCAN+rVV10": {"on_each_member's_sign": {"agree": 4, "disagree": 0}, "on_each_pair's_order": {"agree": 4, "disagree": 0, "too_close_to_tell": 2}, "mean_difference": -0.48, "mean_absolute_difference_as_percent_of_the_mean_size": 11.7, "mean_absolute_difference_in_changes_between_members_as_percent_of_their_mean_size": 30.8}, "HSE06 against r²SCAN+rVV10": {"on_each_member's_sign": {"agree": 4, "disagree": 0}, "on_each_pair's_order": {"agree": 4, "disagree": 0, "too_close_to_tell": 2}, "mean_difference": 1.11, "mean_absolute_difference_as_percent_of_the_mean_size": 26.9, "mean_absolute_difference_in_changes_between_members_as_percent_of_their_mean_size": 19.7}}}, {"quantity": "the barrier to uniform reversal by the tetragonal structure, in meV per formula unit", "methods_and_checks": ["DFT, from structures that the learned potential PET-MAD proposed. Each semilocal functional has its own relaxations, and any other method is a single point on those of r²SCAN+rVV10. A film is a bulk cell, strained from its own composition's stress-free polar phase. A barrier is its top over the starting state, so it leaves out the larger climb from any lower structure on the way. Barriers have no measured values. The nearest checks against measurements follow, for r²SCAN+rVV10. The steepest slope of a uniform reversal's energy against its polarisation, on the route where it's least, against the coercive fields along c of (111) HfO2 films with Ce, Y or Zr: 7.7 times as large on 5 values (mark 50%). This missed our marks. Films switch by nuclei and moving walls."], "members": [{"member": "Sr", "note": "No value, as the reversed state relaxed to a structure nearer to the tetragonal phase."}, {"member": "Mg", "r²SCAN+rVV10": 37.5, "r²SCAN": 38.1, "PBEsol": 35.6, "LDA": 32.1, "HSE06": 36.3}, {"member": "Ca", "note": "Its own record lists a doubt. In LDA, the reversed state of the route by the tetragonal structure relaxed to a structure nearer to the tetragonal phase.", "r²SCAN+rVV10": 43.3, "r²SCAN": 44.6, "PBEsol": 42.8, "HSE06": 41.4}, {"member": "Ba", "note": "No value, as the reversed state relaxed to a structure nearer to the tetragonal phase."}], "agreement": {"margin": 2.0, "all methods": {"on_each_member's_sign": {"agree": 2, "disagree": 0}, "on_each_pair's_order": {"agree": 1, "disagree": 0}}, "r²SCAN against r²SCAN+rVV10": {"on_each_member's_sign": {"agree": 2, "disagree": 0}, "on_each_pair's_order": {"agree": 1, "disagree": 0}, "mean_difference": 0.95, "mean_absolute_difference_as_percent_of_the_mean_size": 2.4, "mean_absolute_difference_in_changes_between_members_as_percent_of_their_mean_size": 12.1}, "PBEsol against r²SCAN+rVV10": {"on_each_member's_sign": {"agree": 2, "disagree": 0}, "on_each_pair's_order": {"agree": 1, "disagree": 0}, "mean_difference": -1.2, "mean_absolute_difference_as_percent_of_the_mean_size": 3.0, "mean_absolute_difference_in_changes_between_members_as_percent_of_their_mean_size": 24.1}, "HSE06 against r²SCAN+rVV10": {"on_each_member's_sign": {"agree": 2, "disagree": 0}, "on_each_pair's_order": {"agree": 1, "disagree": 0}, "mean_difference": -1.55, "mean_absolute_difference_as_percent_of_the_mean_size": 3.8, "mean_absolute_difference_in_changes_between_members_as_percent_of_their_mean_size": 12.1}}}, {"quantity": "the barrier to uniform reversal across the cation planes, in meV per formula unit", "methods_and_checks": ["DFT, from structures that the learned potential PET-MAD proposed. Each semilocal functional has its own relaxations, and any other method is a single point on those of r²SCAN+rVV10. A film is a bulk cell, strained from its own composition's stress-free polar phase. A barrier is its top over the starting state, so it leaves out the larger climb from any lower structure on the way. Barriers have no measured values. The nearest checks against measurements follow, for r²SCAN+rVV10. The steepest slope of a uniform reversal's energy against its polarisation, on the route where it's least, against the coercive fields along c of (111) HfO2 films with Ce, Y or Zr: 7.7 times as large on 5 values (mark 50%). This missed our marks. Films switch by nuclei and moving walls."], "members": [{"member": "Sr", "r²SCAN+rVV10": 133.1, "r²SCAN": 142.0, "PBEsol": 133.7, "LDA": 133.5, "HSE06": 155.7}, {"member": "Mg", "r²SCAN+rVV10": 161.3, "r²SCAN": 169.7, "PBEsol": 158.7, "LDA": 159.6, "HSE06": 183.4}, {"member": "Ca", "r²SCAN+rVV10": 144.5, "r²SCAN": 153.5, "PBEsol": 144.6, "LDA": 143.8, "HSE06": 168.3}, {"member": "Ba", "r²SCAN+rVV10": 128.0, "r²SCAN": 136.6, "PBEsol": 128.0, "LDA": 127.5, "HSE06": 149.2}], "agreement": {"margin": 2.0, "all methods": {"on_each_member's_sign": {"agree": 4, "disagree": 0}, "on_each_pair's_order": {"agree": 6, "disagree": 0}}, "r²SCAN against r²SCAN+rVV10": {"on_each_member's_sign": {"agree": 4, "disagree": 0}, "on_each_pair's_order": {"agree": 6, "disagree": 0}, "mean_difference": 8.72, "mean_absolute_difference_as_percent_of_the_mean_size": 6.2, "mean_absolute_difference_in_changes_between_members_as_percent_of_their_mean_size": 1.9}, "PBEsol against r²SCAN+rVV10": {"on_each_member's_sign": {"agree": 4, "disagree": 0}, "on_each_pair's_order": {"agree": 6, "disagree": 0}, "mean_difference": -0.475, "mean_absolute_difference_as_percent_of_the_mean_size": 0.6, "mean_absolute_difference_in_changes_between_members_as_percent_of_their_mean_size": 8.7}, "LDA against r²SCAN+rVV10": {"on_each_member's_sign": {"agree": 4, "disagree": 0}, "on_each_pair's_order": {"agree": 6, "disagree": 0}, "mean_difference": -0.625, "mean_absolute_difference_as_percent_of_the_mean_size": 0.6, "mean_absolute_difference_in_changes_between_members_as_percent_of_their_mean_size": 5.8}, "HSE06 against r²SCAN+rVV10": {"on_each_member's_sign": {"agree": 4, "disagree": 0}, "on_each_pair's_order": {"agree": 6, "disagree": 0}, "mean_difference": 22.4, "mean_absolute_difference_in_changes_between_members_as_percent_of_their_mean_size": 7.5}}}, {"quantity": "the barrier on the lowest free path found, in meV per formula unit", "methods_and_checks": ["DFT, from structures that the learned potential PET-MAD proposed. Each semilocal functional has its own relaxations, and any other method is a single point on those of r²SCAN+rVV10. A film is a bulk cell, strained from its own composition's stress-free polar phase. A barrier is its top over the starting state, so it leaves out the larger climb from any lower structure on the way. On a free path the rows of atoms needn't reverse in step, so its barrier depends on the cell's size. The main method is r²SCAN+rVV10. The other methods have only the saddle that is highest in the main one. Barriers have no measured values. The nearest checks against measurements follow, for r²SCAN+rVV10. The steepest slope of a uniform reversal's energy against its polarisation, on the route where it's least, against the coercive fields along c of (111) HfO2 films with Ce, Y or Zr: 7.7 times as large on 5 values (mark 50%). This missed our marks. Films switch by nuclei and moving walls."], "members": [{"member": "Sr", "note": "Not every route had a reversed state to search towards.", "r²SCAN+rVV10": 24.8, "r²SCAN": 30.0, "PBEsol": 27.0, "LDA": 24.9, "HSE06": 35.1}, {"member": "Mg", "r²SCAN+rVV10": 28.3, "r²SCAN": 28.8, "PBEsol": 27.3, "LDA": 22.4, "HSE06": 29.3}, {"member": "Ca", "note": "Its own record lists a doubt. In PET-MAD the free path passes through a structure 32 meV per formula unit below both polar states. The barrier that is given counts from the start, and the climb out of that structure is larger.", "r²SCAN+rVV10": 31.2, "r²SCAN": 30.5, "PBEsol": 28.2, "LDA": 30.8, "HSE06": 32.1}, {"member": "Ba", "note": "Not every route had a reversed state to search towards.", "r²SCAN+rVV10": 24.1, "r²SCAN": 29.4, "PBEsol": 25.9, "LDA": 23.5, "HSE06": 33.4}], "agreement": {"margin": 2.0, "all methods": {"on_each_member's_sign": {"agree": 4, "disagree": 0}, "on_each_pair's_order": {"agree": 0, "disagree": 3, "too_close_to_tell": 3}}, "r²SCAN against r²SCAN+rVV10": {"on_each_member's_sign": {"agree": 4, "disagree": 0}, "on_each_pair's_order": {"agree": 0, "disagree": 0, "too_close_to_tell": 6}, "mean_difference": 2.57, "mean_absolute_difference_as_percent_of_the_mean_size": 10.8, "mean_absolute_difference_in_changes_between_members_as_percent_of_their_mean_size": 91.5}, "PBEsol against r²SCAN+rVV10": {"on_each_member's_sign": {"agree": 4, "disagree": 0}, "on_each_pair's_order": {"agree": 1, "disagree": 0, "too_close_to_tell": 5}, "mean_difference": 0.0, "mean_absolute_difference_as_percent_of_the_mean_size": 7.4, "mean_absolute_difference_in_changes_between_members_as_percent_of_their_mean_size": 74.2}, "LDA against r²SCAN+rVV10": {"on_each_member's_sign": {"agree": 4, "disagree": 0}, "on_each_pair's_order": {"agree": 3, "disagree": 1, "too_close_to_tell": 2}, "mean_difference": -1.7, "mean_absolute_difference_as_percent_of_the_mean_size": 6.5, "mean_absolute_difference_in_changes_between_members_as_percent_of_their_mean_size": 73.4}, "HSE06 against r²SCAN+rVV10": {"on_each_member's_sign": {"agree": 4, "disagree": 0}, "on_each_pair's_order": {"agree": 1, "disagree": 3, "too_close_to_tell": 2}, "mean_difference": 5.38, "mean_absolute_difference_in_changes_between_members_as_percent_of_their_mean_size": 147.2}}}, {"quantity": "the polarisation that reverses by the tetragonal structure, in μC/cm²", "methods_and_checks": ["DFT, from structures that the learned potential PET-MAD proposed. Each semilocal functional has its own relaxations, and any other method is a single point on those of r²SCAN+rVV10. A film is a bulk cell, strained from its own composition's stress-free polar phase. The nearest checks against measurements follow, for r²SCAN+rVV10. The polarisation by the tetragonal route, against spontaneous ones inferred from Y-doped HfO2 films: 12% off on 3 values (mark 20%). This met our marks. That polarisation, against √3 times the remanent one of (111) HfO2 films with Ce, Y or Zr: 2.1 times as large on 5 values (mark 20%); the changes are 46% off; 2 of 2 go the right way. This missed our marks. A remanent value counts only the part of a film that is polar and switches."], "members": [{"member": "Sr", "note": "No value, as the reversed state relaxed to a structure nearer to the tetragonal phase."}, {"member": "Mg", "r²SCAN+rVV10": 45.6, "r²SCAN": 44.4, "PBEsol": 46.3, "LDA": 47.5}, {"member": "Ca", "note": "Its own record lists a doubt. In LDA, the reversed state of the route by the tetragonal structure relaxed to a structure nearer to the tetragonal phase.", "r²SCAN+rVV10": 41.8, "r²SCAN": 41.5, "PBEsol": 43.9}, {"member": "Ba", "note": "No value, as the reversed state relaxed to a structure nearer to the tetragonal phase."}], "agreement": {"margin": 0.3, "all methods": {"on_each_member's_sign": {"agree": 2, "disagree": 0}, "on_each_pair's_order": {"agree": 1, "disagree": 0}}, "r²SCAN against r²SCAN+rVV10": {"on_each_member's_sign": {"agree": 2, "disagree": 0}, "on_each_pair's_order": {"agree": 1, "disagree": 0}, "mean_difference": -0.75, "mean_absolute_difference_as_percent_of_the_mean_size": 1.7, "mean_absolute_difference_in_changes_between_members_as_percent_of_their_mean_size": 23.7}, "PBEsol against r²SCAN+rVV10": {"on_each_member's_sign": {"agree": 2, "disagree": 0}, "on_each_pair's_order": {"agree": 1, "disagree": 0}, "mean_difference": 1.4, "mean_absolute_difference_as_percent_of_the_mean_size": 3.2, "mean_absolute_difference_in_changes_between_members_as_percent_of_their_mean_size": 36.8}}}, {"quantity": "the polarisation that reverses across the cation planes, in μC/cm²", "methods_and_checks": ["DFT, from structures that the learned potential PET-MAD proposed. Each semilocal functional has its own relaxations, and any other method is a single point on those of r²SCAN+rVV10. A film is a bulk cell, strained from its own composition's stress-free polar phase. The nearest checks against measurements follow, for r²SCAN+rVV10. The polarisation by the tetragonal route, against spontaneous ones inferred from Y-doped HfO2 films: 12% off on 3 values (mark 20%). This met our marks. That polarisation, against √3 times the remanent one of (111) HfO2 films with Ce, Y or Zr: 2.1 times as large on 5 values (mark 20%); the changes are 46% off; 2 of 2 go the right way. This missed our marks. A remanent value counts only the part of a film that is polar and switches."], "members": [{"member": "Sr", "r²SCAN+rVV10": 62.3, "r²SCAN": 63.6, "PBEsol": 62.6, "LDA": 62.5}, {"member": "Mg", "r²SCAN+rVV10": 69.4, "r²SCAN": 70.0, "PBEsol": 68.9, "LDA": 69.5}, {"member": "Ca", "r²SCAN+rVV10": 64.1, "r²SCAN": 65.0, "PBEsol": 63.9, "LDA": 64.3}, {"member": "Ba", "r²SCAN+rVV10": 60.0, "r²SCAN": 61.8, "PBEsol": 60.6, "LDA": 60.0}], "agreement": {"margin": 0.3, "all methods": {"on_each_member's_sign": {"agree": 4, "disagree": 0}, "on_each_pair's_order": {"agree": 6, "disagree": 0}}, "r²SCAN against r²SCAN+rVV10": {"on_each_member's_sign": {"agree": 4, "disagree": 0}, "on_each_pair's_order": {"agree": 6, "disagree": 0}, "mean_difference": 1.15, "mean_absolute_difference_as_percent_of_the_mean_size": 1.8, "mean_absolute_difference_in_changes_between_members_as_percent_of_their_mean_size": 13.3}, "PBEsol against r²SCAN+rVV10": {"on_each_member's_sign": {"agree": 4, "disagree": 0}, "on_each_pair's_order": {"agree": 6, "disagree": 0}, "mean_difference": 0.05, "mean_absolute_difference_as_percent_of_the_mean_size": 0.6, "mean_absolute_difference_in_changes_between_members_as_percent_of_their_mean_size": 12.7}, "LDA against r²SCAN+rVV10": {"on_each_member's_sign": {"agree": 4, "disagree": 0}, "on_each_pair's_order": {"agree": 6, "disagree": 0}, "mean_difference": 0.125, "mean_absolute_difference_as_percent_of_the_mean_size": 0.2, "mean_absolute_difference_in_changes_between_members_as_percent_of_their_mean_size": 2.3}}}]}